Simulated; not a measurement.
{"formula": "Ca2IrPdAl4", "space_group": "Amm2", "property": "electric field gradients and quadrupole couplings", "method": {"name": "r²SCAN", "program": "our DFT code", "known_error": "These runs use's own PAW data, which differ from the ground state's."}, "notes": ["The gradients are for atoms at rest. Vzz is the tensor's principal value of largest size. A coupling is the size of eQVzz/h, for the isotope's tabulated quadrupole moment Q (Stone, IAEA, INDC(NDS)-0833, 2021). A site's number counts its element's sites in the structure's order.", "Spin–orbit coupling is left out, which can move the gradients at and beside Ir. In our tests it moved some heavy elements' by next to nothing, and Bi's in Bi₂Se₃ by over half."], "caution": "Some of these results are doubtful; see the notes after them.", "values": {"sites": {"Ca1": {"Vzz_1e21_V_per_m2": -4.32, "asymmetry": 0.68, "isotope": "43Ca", "quadrupole_coupling_size_MHz": 4.26, "highest_NQR_line_MHz": 0.869}, "Ca2": {"Vzz_1e21_V_per_m2": -2.79, "asymmetry": 0.83, "isotope": "43Ca", "quadrupole_coupling_size_MHz": 2.75, "highest_NQR_line_MHz": 0.546}, "Ir": {"Vzz_1e21_V_per_m2": 19.8, "asymmetry": 0.1, "Vzz_axis": "along c", "isotope": "191Ir", "quadrupole_coupling_size_MHz": 391, "highest_NQR_line_MHz": 196}, "Pd": {"Vzz_1e21_V_per_m2": 6.96, "asymmetry": 0.4, "isotope": "105Pd", "quadrupole_coupling_size_MHz": 111, "highest_NQR_line_MHz": 32.4}, "Al1": {"Vzz_1e21_V_per_m2": 3.36, "asymmetry": 0.38, "isotope": "27Al", "quadrupole_coupling_size_MHz": 11.9, "highest_NQR_line_MHz": 3.48}, "Al2": {"Vzz_1e21_V_per_m2": 2.99, "asymmetry": 0.59, "isotope": "27Al", "quadrupole_coupling_size_MHz": 10.6, "highest_NQR_line_MHz": 3.0}}}, "structure": {"cell": {"a": 7.254, "b": 4.195, "c": 10.536}, "sites": [["Ca", "2a", 0, 0, 0], ["Ca", "2b", 0.5, 0, 0.1119], ["Ir", "2a", 0, 0, 0.2732], ["Pd", "2b", 0.5, 0, 0.8385], ["Al", "4c", 0.1874, 0, 0.7251], ["Al", "4c", 0.3047, 0, 0.3872]], "relaxed_in": "r²SCAN", "starting_structure": "a calculated one from the Open Quantum Materials Database"}, "ground_state": {"method": "r²SCAN", "program": "our DFT code", "energy_above_hull_meV_per_atom": 28, "magnetic_order": "none"}, "notes_on_the_results": {"notes": ["By Löwdin's projections in our DFT code, Ir's d orbitals hold 8.27 electrons, and dxy + dx²−y² − (dxz + dyz)/2 − dz² is −0.09, with z along the axis of Vzz. These counts move charge from anions to cations, so they compare only between sites with like neighbours, and to about 0.03 electron. A positive imbalance makes Vzz more positive, but uneven p orbitals, which aren't counted, often outweigh it.", "The gradient at Pd is what is left of large parts that cancel. In our repeats of gradients over 0.3 × 10²¹ V/m² that passed our other checks, our DFT code's and VASP's sizes differed by over a quarter at 3 of 36 sites of Pd.", "The gradient at Ir is less sure than the known error says.", "At Ca1, Ca2, Pd, Al1 and Al2, a coarser mesh of k-points may change the gradient by up to a quarter, or by 0.04 × 10²¹ V/m² where it is small.", "Where the asymmetry is near 1, Vzz's sign and axis say little."]}, "run_times": {"this_property": ["Our DFT code, r²SCAN single point with electric field gradients (8 atoms, 2,520 k-points): 3.8 min on 4 vCPUs (Intel Xeon).", "Our DFT code, r²SCAN single point with electric field gradients on a coarser k-mesh as a check (8 atoms, 1,344 k-points): 61 s on 4 vCPUs (Intel Xeon).", "Our DFT code, r²SCAN single point (8 atoms, 540 k-points): 26 s on 4 vCPUs (AMD EPYC).", "Together these used 21 vCPU-minutes."]}}